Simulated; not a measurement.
{"material": "amorphous Ge₀.₇Si₀.₃O₂ on 4H-SiC", "family": "amorphous insulators on GaN and silicon carbide", "design": {"channel": "4H-SiC", "host": "Ge", "guest": "Si", "share": 0.3, "nitrogen": 0}, "what": "one periodic stack of amorphous Ge₀.₇Si₀.₃O₂ and 4H-SiC(0001), with two interfaces", "formula": "C120Ge25H24O84Si131", "method": "Quenched from the melt with the learned potential PET-MAD, and partly relaxed in r²SCAN with the channel's inner planes held. The barriers use this stack's line-up, HSE06 edges for the channel, and dielectric-dependent PBE0 edges for the vibrating glass. The channel is two mirrored halves, whose backs are capped with hydrogen and face each other across a gap.", "check_against_measurements": {"summary": "Barriers for holes were compared with 18 photoemission values from three groups, mostly of simple oxides on GaN. A change of insulator within one group's values was 0.63 eV off, against 1.03 eV for predicting no change, but among the metal oxides alone it was hardly better than predicting no change. Barriers for electrons failed the same check (1.6 eV off, no better than no change), and oxynitrides, the interface's own dipole and the other properties are unchecked.", "properties": {"barrier for holes": {"bar": "missed, with an error in a change of 0.63 eV, where 0.5 was allowed and predicting no change gives 1.03", "least_change_taken_as_resolved": "0.65 eV"}}, "failed": {"barrier for electrons": "an error in a change of 1.63 eV, against a bar of 0.50 and 1.60 for predicting no change"}}, "known_limit": "Against 12 measured cases on GaN and SiC, ten of this method's conduction edges were within about 0.8 eV, as often high as low. MgO's was about 3 eV too low, and that of an oxide of Al and Ti 1.5 eV too high. So a change in the barrier for electrons between insulators was no better than predicting none.", "caveats": ["By our own rule, a cell is partly crystallised if its cations' strongest Bragg peak is over half a perfect crystal's. Glassy ones have 0.15 to 0.4 of it, and some lie between.", "The hybrid's gaps of these glasses can miss those of real films by about 2 eV either way. Silica's is 9.9 eV against a measured 8.9 (Afanas'ev and Stesmans, 2000), and MgO's barriers on GaN are 2.3 eV for holes and 0.1 for electrons, against a measured 1.2 and 2.8 (Supardan and colleagues, 2019)."], "quench_ps": 13.8, "partly_crystallised": false, "strongest_bragg_peak_of_the_cations": 0.222, "barriers_ev": {"electrons": 0.929, "holes": 3.382}, "r2scan_gap_at_one_k_point_ev": 3.041, "largest_force_left_ev_angstrom": 0.054, "structure_from_learned_potential": {"lattice_angstrom": [[9.228, 5.328, 0.0], [-9.228, 5.328, 0.0], [0.0, 0.0, 46.715]], "sites_fractional": [["Si", 0.9991, 0.5039, 0.585], ["Si", 0.1616, 0.834, 0.5856], ["Si", 0.9955, 0.0022, 0.5852], ["Si", 0.1704, 0.3475, 0.5894], ["Si", 0.332, 0.6736, 0.5852], ["Si", 0.3256, 0.1624, 0.5896], ["Si", 0.5023, 0.5033, 0.5867], ["Si", 0.6632, 0.8321, 0.5872], ["Si", 0.5035, 0.0069, 0.588], ["Si", 0.6679, 0.3361, 0.5863], ["Si", 0.8323, 0.6688, 0.5845], ["Si", 0.8341, 0.1713, 0.586], ["C", 0.1641, 0.6695, 0.5722], ["C", 0.3326, 0.0013, 0.5745], ["C", 0.1657, 0.1739, 0.5754], ["C", 0.3358, 0.5058, 0.5735], ["C", 0.5008, 0.8391, 0.5736], ["C", 0.4959, 0.331, 0.5752], ["C", 0.6659, 0.6685, 0.5724], ["C", 0.8285, 0.0014, 0.5735], ["C", 0.6672, 0.1702, 0.5727], ["C", 0.8318, 0.5024, 0.5721], ["C", 0.998, 0.8365, 0.5715], ["C", 0.0025, 0.3376, 0.5731], ["Si", 0.166, 0.6671, 0.5322], ["Si", 0.3335, 0.0006, 0.5334], ["Si", 0.1671, 0.1688, 0.5337], ["Si", 0.3334, 0.5005, 0.533], ["Si", 0.5005, 0.8348, 0.533], ["Si", 0.4987, 0.3322, 0.5336], ["Si", 0.6663, 0.6671, 0.5324], ["Si", 0.832, 1.0, 0.5328], ["Si", 0.6665, 0.167, 0.5327], ["Si", 0.8329, 0.5001, 0.5322], ["Si", 0.9997, 0.8337, 0.532], ["Si", 0.001, 0.3338, 0.5328], ["C", 0.1667, 0.5, 0.5194], ["C", 0.3333, 0.8333, 0.5194], ["C", 0.1667, 1.0, 0.5194], ["C", 0.3333, 0.3333, 0.5194], ["C", 0.5, 0.6667, 0.5194], ["C", 0.5, 0.1667, 0.5194], ["C", 0.6667, 0.5, 0.5194], ["C", 0.8333, 0.8333, 0.5194], ["C", 0.6667, 1.0, 0.5194], ["C", 0.8333, 0.3333, 0.5194], ["C", 0.0, 0.6667, 0.5194], ["C", 0.0, 0.1667, 0.5194], ["Si", 0.1667, 0.5, 0.4788], ["Si", 0.3333, 0.8333, 0.4788], ["Si", 0.1667, 1.0, 0.4788], ["Si", 0.3333, 0.3333, 0.4788], ["Si", 0.5, 0.6667, 0.4788], ["Si", 0.5, 0.1667, 0.4788], ["Si", 0.6667, 0.5, 0.4788], ["Si", 0.8333, 0.8333, 0.4788], ["Si", 0.6667, 1.0, 0.4788], ["Si", 0.8333, 0.3333, 0.4788], ["Si", 0.0, 0.6667, 0.4788], ["Si", 0.0, 0.1667, 0.4788], ["C", 0.1667, 0.6667, 0.4653], ["C", 0.3333, 0.0, 0.4653], ["C", 0.1667, 0.1667, 0.4653], ["C", 0.3333, 0.5, 0.4653], ["C", 0.5, 0.8333, 0.4653], ["C", 0.5, 0.3333, 0.4653], ["C", 0.6667, 0.6667, 0.4653], ["C", 0.8333, 0.0, 0.4653], ["C", 0.6667, 0.1667, 0.4653], ["C", 0.8333, 0.5, 0.4653], ["C", 0.0, 0.8333, 0.4653], ["C", 0.0, 0.3333, 0.4653], ["Si", 0.1667, 0.6667, 0.4249], ["Si", 0.3333, 0.0, 0.4249], ["Si", 0.1667, 0.1667, 0.4249], ["Si", 0.3333, 0.5, 0.4249], ["Si", 0.5, 0.8333, 0.4249], ["Si", 0.5, 0.3333, 0.4249], ["Si", 0.6667, 0.6667, 0.4249], ["Si", 0.8333, 0.0, 0.4249], ["Si", 0.6667, 0.1667, 0.4249], ["Si", 0.8333, 0.5, 0.4249], ["Si", 0.0, 0.8333, 0.4249], ["Si", 0.0, 0.3333, 0.4249], ["C", 1.0, 0.5, 0.4116], ["C", 0.1667, 0.8333, 0.4116], ["C", 0.0, 0.0, 0.4116], ["C", 0.1667, 0.3333, 0.4116], ["C", 0.3333, 0.6667, 0.4116], ["C", 0.3333, 0.1667, 0.4116], ["C", 0.5, 0.5, 0.4116], ["C", 0.6667, 0.8333, 0.4116], ["C", 0.5, 1.0, 0.4116], ["C", 0.6667, 0.3333, 0.4116], ["C", 0.8333, 0.6667, 0.4116], ["C", 0.8333, 0.1667, 0.4116], ["Si", 1.0, 0.5, 0.371], ["Si", 0.1667, 0.8333, 0.371], ["Si", 0.0, 0.0, 0.371], ["Si", 0.1667, 0.3333, 0.371], ["Si", 0.3333, 0.6667, 0.371], ["Si", 0.3333, 0.1667, 0.371], ["Si", 0.5, 0.5, 0.371], ["Si", 0.6667, 0.8333, 0.371], ["Si", 0.5, 1.0, 0.371], ["Si", 0.6667, 0.3333, 0.371], ["Si", 0.8333, 0.6667, 0.371], ["Si", 0.8333, 0.1667, 0.371], ["C", 0.1667, 0.6667, 0.3575], ["C", 0.3333, 0.0, 0.3575], ["C", 0.1667, 0.1667, 0.3575], ["C", 0.3333, 0.5, 0.3575], ["C", 0.5, 0.8333, 0.3575], ["C", 0.5, 0.3333, 0.3575], ["C", 0.6667, 0.6667, 0.3575], ["C", 0.8333, 0.0, 0.3575], ["C", 0.6667, 0.1667, 0.3575], ["C", 0.8333, 0.5, 0.3575], ["C", 0.0, 0.8333, 0.3575], ["C", 0.0, 0.3333, 0.3575], ["H", 0.1667, 0.6667, 0.3346], ["H", 0.3333, 0.0, 0.3346], ["H", 0.1667, 0.1667, 0.3346], ["H", 0.3333, 0.5, 0.3346], ["H", 0.5, 0.8333, 0.3346], ["H", 0.5, 0.3333, 0.3346], ["H", 0.6667, 0.6667, 0.3346], ["H", 0.8333, 0.0, 0.3346], ["H", 0.6667, 0.1667, 0.3346], ["H", 0.8333, 0.5, 0.3346], ["H", 0.0, 0.8333, 0.3346], ["H", 0.0, 0.3333, 0.3346], ["Si", 0.9978, 0.5002, 0.0006], ["Si", 0.1666, 0.834, 0.9988], ["Si", 0.0007, 0.0033, 0.9994], ["Si", 0.1667, 0.3343, 0.9996], ["Si", 0.3347, 0.6686, 0.9999], ["Si", 0.3363, 0.1678, 0.9994], ["Si", 0.5007, 0.5018, 0.0002], ["Si", 0.6669, 0.8343, 0.0], ["Si", 0.5022, 0.0047, 0.9998], ["Si", 0.6697, 0.3372, 0.0023], ["Si", 0.8332, 0.6657, 0.0005], ["Si", 0.8347, 0.1687, 0.9997], ["C", 0.167, 0.6676, 0.0125], ["C", 0.3332, 0.0003, 0.013], ["C", 0.1691, 0.1683, 0.0128], ["C", 0.3328, 0.5005, 0.0132], ["C", 0.5008, 0.8365, 0.0132], ["C", 0.5003, 0.335, 0.0134], ["C", 0.6676, 0.6681, 0.0136], ["C", 0.8333, 0.0011, 0.0131], ["C", 0.669, 0.1688, 0.0135], ["C", 0.8351, 0.5026, 0.0155], ["C", 0.0004, 0.8356, 0.0122], ["C", 0.0008, 0.3347, 0.0134], ["Si", 0.1668, 0.6669, 0.0535], ["Si", 0.333, 0.9998, 0.0536], ["Si", 0.1672, 0.167, 0.0536], ["Si", 0.3329, 0.4998, 0.0538], ["Si", 0.5002, 0.834, 0.0537], ["Si", 0.4996, 0.3337, 0.054], ["Si", 0.6669, 0.6669, 0.0539], ["Si", 0.8332, 0.0001, 0.0537], ["Si", 0.6674, 0.1667, 0.054], ["Si", 0.8337, 0.5005, 0.0548], ["Si", 0.0002, 0.834, 0.0534], ["Si", 0.0001, 0.3335, 0.0538], ["C", 0.1667, 0.5, 0.0673], ["C", 0.3333, 0.8333, 0.0673], ["C", 0.1667, 1.0, 0.0673], ["C", 0.3333, 0.3333, 0.0673], ["C", 0.5, 0.6667, 0.0673], ["C", 0.5, 0.1667, 0.0673], ["C", 0.6667, 0.5, 0.0673], ["C", 0.8333, 0.8333, 0.0673], ["C", 0.6667, 1.0, 0.0673], ["C", 0.8333, 0.3333, 0.0673], ["C", 0.0, 0.6667, 0.0673], ["C", 0.0, 0.1667, 0.0673], ["Si", 0.1667, 0.5, 0.1078], ["Si", 0.3333, 0.8333, 0.1078], ["Si", 0.1667, 1.0, 0.1078], ["Si", 0.3333, 0.3333, 0.1078], ["Si", 0.5, 0.6667, 0.1078], ["Si", 0.5, 0.1667, 0.1078], ["Si", 0.6667, 0.5, 0.1078], ["Si", 0.8333, 0.8333, 0.1078], ["Si", 0.6667, 1.0, 0.1078], ["Si", 0.8333, 0.3333, 0.1078], ["Si", 0.0, 0.6667, 0.1078], ["Si", 0.0, 0.1667, 0.1078], ["C", 0.1667, 0.6667, 0.1213], ["C", 0.3333, 0.0, 0.1213], ["C", 0.1667, 0.1667, 0.1213], ["C", 0.3333, 0.5, 0.1213], ["C", 0.5, 0.8333, 0.1213], ["C", 0.5, 0.3333, 0.1213], ["C", 0.6667, 0.6667, 0.1213], ["C", 0.8333, 0.0, 0.1213], ["C", 0.6667, 0.1667, 0.1213], ["C", 0.8333, 0.5, 0.1213], ["C", 0.0, 0.8333, 0.1213], ["C", 0.0, 0.3333, 0.1213], ["Si", 0.1667, 0.6667, 0.1617], ["Si", 0.3333, 0.0, 0.1617], ["Si", 0.1667, 0.1667, 0.1617], ["Si", 0.3333, 0.5, 0.1617], ["Si", 0.5, 0.8333, 0.1617], ["Si", 0.5, 0.3333, 0.1617], ["Si", 0.6667, 0.6667, 0.1617], ["Si", 0.8333, 0.0, 0.1617], ["Si", 0.6667, 0.1667, 0.1617], ["Si", 0.8333, 0.5, 0.1617], ["Si", 0.0, 0.8333, 0.1617], ["Si", 0.0, 0.3333, 0.1617], ["C", 1.0, 0.5, 0.1751], ["C", 0.1667, 0.8333, 0.1751], ["C", 0.0, 0.0, 0.1751], ["C", 0.1667, 0.3333, 0.1751], ["C", 0.3333, 0.6667, 0.1751], ["C", 0.3333, 0.1667, 0.1751], ["C", 0.5, 0.5, 0.1751], ["C", 0.6667, 0.8333, 0.1751], ["C", 0.5, 1.0, 0.1751], ["C", 0.6667, 0.3333, 0.1751], ["C", 0.8333, 0.6667, 0.1751], ["C", 0.8333, 0.1667, 0.1751], ["Si", 1.0, 0.5, 0.2156], ["Si", 0.1667, 0.8333, 0.2156], ["Si", 0.0, 0.0, 0.2156], ["Si", 0.1667, 0.3333, 0.2156], ["Si", 0.3333, 0.6667, 0.2156], ["Si", 0.3333, 0.1667, 0.2156], ["Si", 0.5, 0.5, 0.2156], ["Si", 0.6667, 0.8333, 0.2156], ["Si", 0.5, 1.0, 0.2156], ["Si", 0.6667, 0.3333, 0.2156], ["Si", 0.8333, 0.6667, 0.2156], ["Si", 0.8333, 0.1667, 0.2156], ["C", 0.1667, 0.6667, 0.2291], ["C", 0.3333, 0.0, 0.2291], ["C", 0.1667, 0.1667, 0.2291], ["C", 0.3333, 0.5, 0.2291], ["C", 0.5, 0.8333, 0.2291], ["C", 0.5, 0.3333, 0.2291], ["C", 0.6667, 0.6667, 0.2291], ["C", 0.8333, 0.0, 0.2291], ["C", 0.6667, 0.1667, 0.2291], ["C", 0.8333, 0.5, 0.2291], ["C", 0.0, 0.8333, 0.2291], ["C", 0.0, 0.3333, 0.2291], ["H", 0.1667, 0.6667, 0.252], ["H", 0.3333, 0.0, 0.252], ["H", 0.1667, 0.1667, 0.252], ["H", 0.3333, 0.5, 0.252], ["H", 0.5, 0.8333, 0.252], ["H", 0.5, 0.3333, 0.252], ["H", 0.6667, 0.6667, 0.252], ["H", 0.8333, 0.0, 0.252], ["H", 0.6667, 0.1667, 0.252], ["H", 0.8333, 0.5, 0.252], ["H", 0.0, 0.8333, 0.252], ["H", 0.0, 0.3333, 0.252], ["O", 0.8404, 0.1881, 0.621], ["O", 0.7318, 0.2125, 0.7229], ["O", 0.4784, 0.2372, 0.7298], ["Ge", 0.054, 0.8382, 0.7296], ["O", 0.8068, 0.4773, 0.9196], ["O", 0.0893, 0.0812, 0.8662], ["O", 0.2918, 0.2723, 0.7643], ["Ge", 0.4444, 0.1091, 0.9422], ["O", 0.9341, 0.8993, 0.7214], ["Ge", 0.8439, 0.3431, 0.6354], ["O", 0.4965, 0.4508, 0.6935], ["O", 0.8318, 0.6413, 0.9656], ["Ge", 0.9996, 0.1706, 0.9489], ["Ge", 0.4474, 0.2699, 0.6949], ["O", 0.3479, 0.67, 0.9649], ["O", 0.4829, 0.9678, 0.7297], ["O", 0.0768, 0.3293, 0.8495], ["Ge", 0.9852, 0.2586, 0.8841], ["O", 0.2188, 0.9912, 0.7384], ["Si", 0.4247, 0.0624, 0.8172], ["O", 0.4242, 0.6167, 0.664], ["O", 0.3101, 0.6092, 0.8173], ["O", 0.5813, 0.1274, 0.8319], ["Ge", 0.2794, 0.4929, 0.8471], ["O", 0.7983, 0.6266, 0.8419], ["Ge", 0.0066, 0.9204, 0.8856], ["O", 0.1644, 0.8315, 0.964], ["O", 0.6545, 0.8208, 0.9648], ["O", 0.6548, 0.8157, 0.6223], ["O", 0.0502, 0.8768, 0.918], ["O", 0.0591, 0.8409, 0.8554], ["Si", 0.1721, 0.8392, 0.9293], ["O", 0.2939, 0.6676, 0.718], ["Ge", 0.4352, 0.7777, 0.8058], ["O", 0.6138, 0.8458, 0.8178], ["O", 0.981, 0.9829, 0.6197], ["O", 0.1272, 0.936, 0.799], ["O", 0.3286, 0.9575, 0.6672], ["O", 0.3404, 0.3939, 0.8239], ["O", 0.0403, 0.4161, 0.9038], ["O", 0.9658, 0.7232, 0.7589], ["O", 0.5234, 0.0239, 0.6227], ["O", 0.6896, 0.3426, 0.6212], ["O", 0.6851, 0.3538, 0.9675], ["O", 0.5617, 0.6529, 0.8601], ["Si", 0.6545, 0.3856, 0.902], ["Si", 0.7829, 0.8585, 0.7377], ["Ge", 0.8326, 0.378, 0.7056], ["O", 0.1465, 0.5647, 0.6704], ["O", 0.0902, 0.1436, 0.8116], ["O", 0.4917, 0.6664, 0.9139], ["Si", 0.7738, 0.936, 0.803], ["O", 0.9938, 0.1469, 0.9117], ["Ge", 0.5117, 0.0576, 0.659], ["O", 0.3499, 0.1694, 0.9642], ["O", 0.992, 0.4986, 0.6202], ["O", 0.3341, 0.4365, 0.8788], ["O", 0.3238, 0.1008, 0.8371], ["O", 0.805, 0.1706, 0.8721], ["O", 0.3217, 0.6862, 0.6196], ["O", 0.6184, 0.0126, 0.6797], ["Ge", 0.3477, 0.1464, 0.756], ["Ge", 0.7447, 0.7519, 0.8516], ["O", 0.1838, 0.3841, 0.6247], ["O", 0.0318, 0.6484, 0.815], ["Si", 0.1096, 0.5781, 0.8896], ["O", 0.1471, 0.6904, 0.9157], ["O", 0.7295, 0.9629, 0.7243], ["O", 0.5005, 0.5146, 0.9651], ["O", 0.4797, 0.7727, 0.7694], ["Ge", 0.1361, 0.0288, 0.8318], ["O", 0.7771, 0.5071, 0.7066], ["Si", 0.6419, 0.0412, 0.7143], ["O", 0.5165, 0.5108, 0.6215], ["Si", 0.9656, 0.6665, 0.8446], ["O", 0.5807, 0.485, 0.9023], ["O", 0.5568, 0.2312, 0.9172], ["O", 0.2299, 0.7641, 0.7677], ["O", 0.0002, 0.0191, 0.9643], ["O", 0.9728, 0.4972, 0.9656], ["O", 0.5555, 0.2333, 0.6714], ["Ge", 0.5821, 0.6616, 0.6448], ["O", 0.8649, 0.3555, 0.8244], ["O", 0.3272, 0.9708, 0.9196], ["O", 0.5114, 0.0238, 0.9649], ["O", 0.7962, 0.8842, 0.7721], ["O", 0.0545, 0.915, 0.6669], ["Ge", 0.2591, 0.5496, 0.6455], ["O", 0.0951, 0.7418, 0.7044], ["Ge", 0.2348, 0.0474, 0.6576], ["Si", 0.4923, 0.5573, 0.8895], ["O", 0.2441, 0.6143, 0.8694], ["O", 0.8355, 0.6738, 0.6203], ["O", 0.2687, 0.1815, 0.6828], ["O", 0.8543, 0.328, 0.6712], ["O", 0.0995, 0.3664, 0.7891], ["Ge", 0.2265, 0.3059, 0.7955], ["O", 0.7196, 0.6951, 0.6696], ["O", 0.3666, 0.8894, 0.8163], ["O", 0.8476, 0.1706, 0.9644], ["O", 0.6835, 0.3592, 0.8696], ["O", 0.9818, 0.5773, 0.8704], ["Ge", 0.0921, 0.7686, 0.7866], ["O", 0.4388, 0.1235, 0.7846], ["O", 0.8566, 0.8927, 0.8275], ["O", 0.6707, 0.6881, 0.7304], ["O", 0.3077, 0.1434, 0.6247], ["O", 0.8183, 0.8301, 0.8852], ["O", 0.0085, 0.4709, 0.7191], ["Ge", 0.5001, 0.6678, 0.9503], ["Si", 0.8276, 0.4948, 0.9534], ["Ge", 0.3718, 0.797, 0.7448], ["O", 0.1524, 0.3228, 0.9642], ["Ge", 0.7312, 0.2538, 0.8497], ["O", 0.136, 0.8289, 0.6204], ["Si", 0.1375, 0.6139, 0.7031], ["Ge", 0.9805, 0.8305, 0.6347], ["O", 0.8233, 0.1056, 0.8038], ["Ge", 0.9664, 0.2728, 0.8147], ["Ge", 0.6706, 0.5872, 0.7013]]}, "structure_after_r2scan": {"lattice_angstrom": [[9.228, 5.328, 0.0], [-9.228, 5.328, 0.0], [0.0, 0.0, 46.715]], "sites_fractional": [["Si", 0.9984, 0.5014, 0.585], ["Si", 0.1616, 0.8322, 0.5855], ["Si", 0.9948, 0.0002, 0.5853], ["Si", 0.1695, 0.3441, 0.5889], ["Si", 0.3311, 0.6711, 0.5853], ["Si", 0.3253, 0.1601, 0.5897], ["Si", 0.5016, 0.5006, 0.5865], ["Si", 0.6622, 0.8291, 0.5874], ["Si", 0.503, 0.0043, 0.5878], ["Si", 0.6672, 0.3339, 0.5864], ["Si", 0.8313, 0.6663, 0.5845], ["Si", 0.8334, 0.1686, 0.5858], ["C", 0.1637, 0.6675, 0.5723], ["C", 0.3325, 0.9996, 0.5745], ["C", 0.1652, 0.1712, 0.5754], ["C", 0.3355, 0.5038, 0.5735], ["C", 0.5001, 0.8366, 0.5737], ["C", 0.4953, 0.3288, 0.5752], ["C", 0.6653, 0.6664, 0.5725], ["C", 0.8279, 0.999, 0.5736], ["C", 0.6664, 0.168, 0.5727], ["C", 0.8314, 0.5006, 0.5722], ["C", 0.9976, 0.8346, 0.5715], ["C", 0.0017, 0.3354, 0.5729], ["Si", 0.1658, 0.6667, 0.5323], ["Si", 0.3336, 0.0002, 0.5334], ["Si", 0.1669, 0.1683, 0.5337], ["Si", 0.3335, 0.5002, 0.533], ["Si", 0.5004, 0.8343, 0.533], ["Si", 0.4986, 0.3316, 0.5336], ["Si", 0.6663, 0.6668, 0.5325], ["Si", 0.8317, 0.9994, 0.5329], ["Si", 0.6664, 0.1666, 0.5327], ["Si", 0.8328, 0.4999, 0.5322], ["Si", 0.9995, 0.8333, 0.532], ["Si", 0.0008, 0.3335, 0.5328], ["C", 0.1667, 0.5, 0.5194], ["C", 0.3333, 0.8333, 0.5194], ["C", 0.1667, 1.0, 0.5194], ["C", 0.3333, 0.3333, 0.5194], ["C", 0.5, 0.6667, 0.5194], ["C", 0.5, 0.1667, 0.5194], ["C", 0.6667, 0.5, 0.5194], ["C", 0.8333, 0.8333, 0.5194], ["C", 0.6667, 1.0, 0.5194], ["C", 0.8333, 0.3333, 0.5194], ["C", 0.0, 0.6667, 0.5194], ["C", 0.0, 0.1667, 0.5194], ["Si", 0.1667, 0.5, 0.4788], ["Si", 0.3333, 0.8333, 0.4788], ["Si", 0.1667, 1.0, 0.4788], ["Si", 0.3333, 0.3333, 0.4788], ["Si", 0.5, 0.6667, 0.4788], ["Si", 0.5, 0.1667, 0.4788], ["Si", 0.6667, 0.5, 0.4788], ["Si", 0.8333, 0.8333, 0.4788], ["Si", 0.6667, 1.0, 0.4788], ["Si", 0.8333, 0.3333, 0.4788], ["Si", 0.0, 0.6667, 0.4788], ["Si", 0.0, 0.1667, 0.4788], ["C", 0.1667, 0.6667, 0.4653], ["C", 0.3333, 0.0, 0.4653], ["C", 0.1667, 0.1667, 0.4653], ["C", 0.3333, 0.5, 0.4653], ["C", 0.5, 0.8333, 0.4653], ["C", 0.5, 0.3333, 0.4653], ["C", 0.6667, 0.6667, 0.4653], ["C", 0.8333, 0.0, 0.4653], ["C", 0.6667, 0.1667, 0.4653], ["C", 0.8333, 0.5, 0.4653], ["C", 0.0, 0.8333, 0.4653], ["C", 0.0, 0.3333, 0.4653], ["Si", 0.1667, 0.6667, 0.4249], ["Si", 0.3333, 0.0, 0.4249], ["Si", 0.1667, 0.1667, 0.4249], ["Si", 0.3333, 0.5, 0.4249], ["Si", 0.5, 0.8333, 0.4249], ["Si", 0.5, 0.3333, 0.4249], ["Si", 0.6667, 0.6667, 0.4249], ["Si", 0.8333, 0.0, 0.4249], ["Si", 0.6667, 0.1667, 0.4249], ["Si", 0.8333, 0.5, 0.4249], ["Si", 0.0, 0.8333, 0.4249], ["Si", 0.0, 0.3333, 0.4249], ["C", 1.0, 0.5, 0.4116], ["C", 0.1667, 0.8333, 0.4116], ["C", 0.0, 0.0, 0.4116], ["C", 0.1667, 0.3333, 0.4116], ["C", 0.3333, 0.6667, 0.4116], ["C", 0.3333, 0.1667, 0.4116], ["C", 0.5, 0.5, 0.4116], ["C", 0.6667, 0.8333, 0.4116], ["C", 0.5, 1.0, 0.4116], ["C", 0.6667, 0.3333, 0.4116], ["C", 0.8333, 0.6667, 0.4116], ["C", 0.8333, 0.1667, 0.4116], ["Si", 1.0, 0.5, 0.371], ["Si", 0.1667, 0.8333, 0.371], ["Si", 0.0, 0.0, 0.371], ["Si", 0.1667, 0.3333, 0.371], ["Si", 0.3333, 0.6667, 0.371], ["Si", 0.3333, 0.1667, 0.371], ["Si", 0.5, 0.5, 0.371], ["Si", 0.6667, 0.8333, 0.371], ["Si", 0.5, 1.0, 0.371], ["Si", 0.6667, 0.3333, 0.371], ["Si", 0.8333, 0.6667, 0.371], ["Si", 0.8333, 0.1667, 0.371], ["C", 0.1667, 0.6667, 0.3575], ["C", 0.3333, 0.0, 0.3575], ["C", 0.1667, 0.1667, 0.3575], ["C", 0.3333, 0.5, 0.3575], ["C", 0.5, 0.8333, 0.3575], ["C", 0.5, 0.3333, 0.3575], ["C", 0.6667, 0.6667, 0.3575], ["C", 0.8333, 0.0, 0.3575], ["C", 0.6667, 0.1667, 0.3575], ["C", 0.8333, 0.5, 0.3575], ["C", 0.0, 0.8333, 0.3575], ["C", 0.0, 0.3333, 0.3575], ["H", 0.1667, 0.6667, 0.3346], ["H", 0.3333, 0.0, 0.3346], ["H", 0.1667, 0.1667, 0.3346], ["H", 0.3333, 0.5, 0.3346], ["H", 0.5, 0.8333, 0.3346], ["H", 0.5, 0.3333, 0.3346], ["H", 0.6667, 0.6667, 0.3346], ["H", 0.8333, 0.0, 0.3346], ["H", 0.6667, 0.1667, 0.3346], ["H", 0.8333, 0.5, 0.3346], ["H", 0.0, 0.8333, 0.3346], ["H", 0.0, 0.3333, 0.3346], ["Si", 0.9985, 0.4979, 0.0008], ["Si", 0.1675, 0.8309, 0.9993], ["Si", 0.0011, 0.9999, 0.9997], ["Si", 0.1671, 0.3318, 0.9997], ["Si", 0.335, 0.6661, 1.0], ["Si", 0.3366, 0.1652, 0.9994], ["Si", 0.5006, 0.4989, 0.0004], ["Si", 0.6669, 0.8317, 1.0], ["Si", 0.5024, 0.0015, 0.0001], ["Si", 0.6696, 0.3345, 0.0023], ["Si", 0.833, 0.6628, 0.0004], ["Si", 0.8351, 0.1661, 0.9997], ["C", 0.1676, 0.6651, 0.0127], ["C", 0.3334, 0.9979, 0.0131], ["C", 0.1696, 0.166, 0.0129], ["C", 0.333, 0.4983, 0.0133], ["C", 0.5011, 0.8341, 0.0133], ["C", 0.5004, 0.3325, 0.0134], ["C", 0.668, 0.6659, 0.0136], ["C", 0.8334, 0.9985, 0.0131], ["C", 0.6692, 0.1665, 0.0135], ["C", 0.8351, 0.5002, 0.0155], ["C", 0.0007, 0.8325, 0.0122], ["C", 0.0011, 0.3326, 0.0134], ["Si", 0.167, 0.6663, 0.0536], ["Si", 0.333, 0.9994, 0.0536], ["Si", 0.1675, 0.1666, 0.0535], ["Si", 0.3327, 0.4993, 0.0537], ["Si", 0.5001, 0.8336, 0.0537], ["Si", 0.4996, 0.3333, 0.0539], ["Si", 0.667, 0.6665, 0.0539], ["Si", 0.833, 0.9995, 0.0537], ["Si", 0.6676, 0.1664, 0.054], ["Si", 0.8336, 0.5001, 0.0547], ["Si", 0.0, 0.8333, 0.0534], ["Si", 0.0001, 0.3332, 0.0538], ["C", 0.1667, 0.5, 0.0673], ["C", 0.3333, 0.8333, 0.0673], ["C", 0.1667, 1.0, 0.0673], ["C", 0.3333, 0.3333, 0.0673], ["C", 0.5, 0.6667, 0.0673], ["C", 0.5, 0.1667, 0.0673], ["C", 0.6667, 0.5, 0.0673], ["C", 0.8333, 0.8333, 0.0673], ["C", 0.6667, 1.0, 0.0673], ["C", 0.8333, 0.3333, 0.0673], ["C", 0.0, 0.6667, 0.0673], ["C", 0.0, 0.1667, 0.0673], ["Si", 0.1667, 0.5, 0.1078], ["Si", 0.3333, 0.8333, 0.1078], ["Si", 0.1667, 1.0, 0.1078], ["Si", 0.3333, 0.3333, 0.1078], ["Si", 0.5, 0.6667, 0.1078], ["Si", 0.5, 0.1667, 0.1078], ["Si", 0.6667, 0.5, 0.1078], ["Si", 0.8333, 0.8333, 0.1078], ["Si", 0.6667, 1.0, 0.1078], ["Si", 0.8333, 0.3333, 0.1078], ["Si", 0.0, 0.6667, 0.1078], ["Si", 0.0, 0.1667, 0.1078], ["C", 0.1667, 0.6667, 0.1213], ["C", 0.3333, 0.0, 0.1213], ["C", 0.1667, 0.1667, 0.1213], ["C", 0.3333, 0.5, 0.1213], ["C", 0.5, 0.8333, 0.1213], ["C", 0.5, 0.3333, 0.1213], ["C", 0.6667, 0.6667, 0.1213], ["C", 0.8333, 0.0, 0.1213], ["C", 0.6667, 0.1667, 0.1213], ["C", 0.8333, 0.5, 0.1213], ["C", 0.0, 0.8333, 0.1213], ["C", 0.0, 0.3333, 0.1213], ["Si", 0.1667, 0.6667, 0.1617], ["Si", 0.3333, 0.0, 0.1617], ["Si", 0.1667, 0.1667, 0.1617], ["Si", 0.3333, 0.5, 0.1617], ["Si", 0.5, 0.8333, 0.1617], ["Si", 0.5, 0.3333, 0.1617], ["Si", 0.6667, 0.6667, 0.1617], ["Si", 0.8333, 0.0, 0.1617], ["Si", 0.6667, 0.1667, 0.1617], ["Si", 0.8333, 0.5, 0.1617], ["Si", 0.0, 0.8333, 0.1617], ["Si", 0.0, 0.3333, 0.1617], ["C", 1.0, 0.5, 0.1751], ["C", 0.1667, 0.8333, 0.1751], ["C", 0.0, 0.0, 0.1751], ["C", 0.1667, 0.3333, 0.1751], ["C", 0.3333, 0.6667, 0.1751], ["C", 0.3333, 0.1667, 0.1751], ["C", 0.5, 0.5, 0.1751], ["C", 0.6667, 0.8333, 0.1751], ["C", 0.5, 1.0, 0.1751], ["C", 0.6667, 0.3333, 0.1751], ["C", 0.8333, 0.6667, 0.1751], ["C", 0.8333, 0.1667, 0.1751], ["Si", 1.0, 0.5, 0.2156], ["Si", 0.1667, 0.8333, 0.2156], ["Si", 0.0, 0.0, 0.2156], ["Si", 0.1667, 0.3333, 0.2156], ["Si", 0.3333, 0.6667, 0.2156], ["Si", 0.3333, 0.1667, 0.2156], ["Si", 0.5, 0.5, 0.2156], ["Si", 0.6667, 0.8333, 0.2156], ["Si", 0.5, 1.0, 0.2156], ["Si", 0.6667, 0.3333, 0.2156], ["Si", 0.8333, 0.6667, 0.2156], ["Si", 0.8333, 0.1667, 0.2156], ["C", 0.1667, 0.6667, 0.2291], ["C", 0.3333, 0.0, 0.2291], ["C", 0.1667, 0.1667, 0.2291], ["C", 0.3333, 0.5, 0.2291], ["C", 0.5, 0.8333, 0.2291], ["C", 0.5, 0.3333, 0.2291], ["C", 0.6667, 0.6667, 0.2291], ["C", 0.8333, 0.0, 0.2291], ["C", 0.6667, 0.1667, 0.2291], ["C", 0.8333, 0.5, 0.2291], ["C", 0.0, 0.8333, 0.2291], ["C", 0.0, 0.3333, 0.2291], ["H", 0.1667, 0.6667, 0.252], ["H", 0.3333, 0.0, 0.252], ["H", 0.1667, 0.1667, 0.252], ["H", 0.3333, 0.5, 0.252], ["H", 0.5, 0.8333, 0.252], ["H", 0.5, 0.3333, 0.252], ["H", 0.6667, 0.6667, 0.252], ["H", 0.8333, 0.0, 0.252], ["H", 0.6667, 0.1667, 0.252], ["H", 0.8333, 0.5, 0.252], ["H", 0.0, 0.8333, 0.252], ["H", 0.0, 0.3333, 0.252], ["O", 0.8405, 0.1842, 0.6208], ["O", 0.7304, 0.1977, 0.7225], ["O", 0.4776, 0.2196, 0.7304], ["Ge", 0.0535, 0.8223, 0.7299], ["O", 0.8124, 0.4689, 0.9197], ["O", 0.0966, 0.063, 0.8675], ["O", 0.2904, 0.2484, 0.7655], ["Ge", 0.4452, 0.1025, 0.9426], ["O", 0.9371, 0.8876, 0.7224], ["Ge", 0.843, 0.3384, 0.635], ["O", 0.491, 0.4359, 0.6953], ["O", 0.8306, 0.6363, 0.9655], ["Ge", 0.0012, 0.1648, 0.9495], ["Ge", 0.4448, 0.2555, 0.6957], ["O", 0.349, 0.6662, 0.9648], ["O", 0.4846, 0.9505, 0.7307], ["O", 0.0807, 0.3136, 0.8506], ["Ge", 0.9899, 0.248, 0.8853], ["O", 0.2215, 0.9693, 0.7395], ["Si", 0.43, 0.0441, 0.8177], ["O", 0.4217, 0.6066, 0.6638], ["O", 0.3098, 0.5889, 0.8178], ["O", 0.5865, 0.1088, 0.8325], ["Ge", 0.2845, 0.4753, 0.8479], ["O", 0.8024, 0.6054, 0.8435], ["Ge", 0.0092, 0.9022, 0.8864], ["O", 0.1684, 0.8239, 0.9645], ["O", 0.6537, 0.8162, 0.9647], ["O", 0.6523, 0.8095, 0.6226], ["O", 0.048, 0.8548, 0.9187], ["O", 0.0622, 0.823, 0.8558], ["Si", 0.1772, 0.8282, 0.93], ["O", 0.29, 0.6518, 0.7177], ["Ge", 0.433, 0.7563, 0.8054], ["O", 0.6111, 0.8289, 0.8174], ["O", 0.9802, 0.9797, 0.6199], ["O", 0.1327, 0.9193, 0.7997], ["O", 0.3265, 0.9471, 0.6669], ["O", 0.3437, 0.3761, 0.8245], ["O", 0.0499, 0.406, 0.905], ["O", 0.9678, 0.7073, 0.7594], ["O", 0.524, 0.0193, 0.6226], ["O", 0.689, 0.3387, 0.6213], ["O", 0.6858, 0.35, 0.9674], ["O", 0.5644, 0.6349, 0.8606], ["Si", 0.6597, 0.3738, 0.9026], ["Si", 0.784, 0.8463, 0.7379], ["Ge", 0.8291, 0.3641, 0.7054], ["O", 0.1435, 0.5528, 0.6701], ["O", 0.0937, 0.1228, 0.8134], ["O", 0.493, 0.6533, 0.914], ["Si", 0.7727, 0.9171, 0.8038], ["O", 0.9972, 0.1358, 0.9125], ["Ge", 0.5099, 0.0468, 0.6589], ["O", 0.3518, 0.1653, 0.9641], ["O", 0.9911, 0.4945, 0.6203], ["O", 0.3381, 0.4179, 0.8796], ["O", 0.33, 0.0821, 0.8379], ["O", 0.8099, 0.1596, 0.8734], ["O", 0.3204, 0.6808, 0.6198], ["O", 0.6124, 0.9968, 0.6797], ["Ge", 0.3498, 0.1261, 0.7568], ["Ge", 0.7474, 0.7299, 0.8525], ["O", 0.183, 0.3779, 0.6243], ["O", 0.0332, 0.631, 0.8152], ["Si", 0.1214, 0.5674, 0.8906], ["O", 0.1612, 0.6835, 0.916], ["O", 0.7312, 0.9494, 0.7237], ["O", 0.4995, 0.5092, 0.9653], ["O", 0.4758, 0.7472, 0.769], ["Ge", 0.1428, 0.0098, 0.833], ["O", 0.7733, 0.4929, 0.7072], ["Si", 0.641, 0.026, 0.7142], ["O", 0.5167, 0.5048, 0.6214], ["Si", 0.9709, 0.6482, 0.8453], ["O", 0.5857, 0.4728, 0.903], ["O", 0.5632, 0.2191, 0.9175], ["O", 0.2315, 0.7426, 0.7687], ["O", 0.0012, 0.0133, 0.9646], ["O", 0.9741, 0.4946, 0.9659], ["O", 0.5544, 0.2216, 0.6721], ["Ge", 0.5804, 0.6542, 0.6446], ["O", 0.8675, 0.3396, 0.8252], ["O", 0.3273, 0.9654, 0.9198], ["O", 0.511, 0.017, 0.9652], ["O", 0.7968, 0.8741, 0.7722], ["O", 0.053, 0.9069, 0.6668], ["Ge", 0.2576, 0.5416, 0.645], ["O", 0.0922, 0.7276, 0.7041], ["Ge", 0.2336, 0.0383, 0.6572], ["Si", 0.4945, 0.5421, 0.8904], ["O", 0.2549, 0.5998, 0.8703], ["O", 0.8348, 0.671, 0.6204], ["O", 0.2667, 0.1674, 0.6836], ["O", 0.8503, 0.3184, 0.6708], ["O", 0.1001, 0.3434, 0.7899], ["Ge", 0.2271, 0.2835, 0.7966], ["O", 0.7134, 0.6807, 0.6701], ["O", 0.3692, 0.8709, 0.8166], ["O", 0.8489, 0.1663, 0.9643], ["O", 0.6866, 0.3444, 0.8701], ["O", 0.993, 0.5616, 0.8707], ["Ge", 0.0946, 0.7519, 0.7869], ["O", 0.4441, 0.1057, 0.7852], ["O", 0.852, 0.8664, 0.8274], ["O", 0.6729, 0.6757, 0.7309], ["O", 0.3074, 0.1399, 0.6249], ["O", 0.8215, 0.8128, 0.8855], ["O", 0.0054, 0.4566, 0.7189], ["Ge", 0.5005, 0.6623, 0.9506], ["Si", 0.8287, 0.4905, 0.9537], ["Ge", 0.3708, 0.7779, 0.7448], ["O", 0.1534, 0.3185, 0.9643], ["Ge", 0.7337, 0.2379, 0.8506], ["O", 0.1364, 0.8276, 0.6202], ["Si", 0.1339, 0.599, 0.7028], ["Ge", 0.9801, 0.8274, 0.6343], ["O", 0.8273, 0.0875, 0.8065], ["Ge", 0.9691, 0.2566, 0.8161], ["Ge", 0.6665, 0.5728, 0.7015]]}, "definitions": "The barrier for holes is the channel's valence edge less the insulator's, and that for electrons is the insulator's conduction edge less the channel's. By our own rule, the glass's valence edge passes over one filled level for every 20 anions, which in oxides usually puts it 0.2 to 0.7 eV under the highest, and with nitrogen can put it further. Its conduction edge passes over up to as many empty levels that are spread over fewer than ten atoms.", "run_times": ["r²SCAN and HSE06 on the channel's crystal (8 atoms): 8 s on 16 vCPUs (Intel Xeon).", "melt, quench and vibrations of the glass with PET-MAD, 6 runs (111 atoms): 1,515 to 1,641 s each on 4 vCPUs (AMD EPYC).", "r²SCAN relaxation of the glass in the DFT code, 6 runs (111 atoms): 100 to 684 s each on 16 vCPUs (AMD EPYC).", "levels of the glass in the DFT code, once with HSE06 and twice with dielectric-dependent PBE0, 6 runs (111 atoms): 326 to 715 s each on 16 vCPUs (AMD EPYC, Intel Xeon).", "melt and quench of the insulator on the channel with PET-MAD, 10 runs (288 atoms): 1,111 to 2,542 s each on 16 vCPUs (AMD EPYC).", "r²SCAN relaxation of the stack in the DFT code, 10 runs (384 atoms): 179 to 761 s each on 16 vCPUs (AMD EPYC, Intel Xeon)."]}